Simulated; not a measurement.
{"film": "amorphous In–Ga–Zn oxide (In:Ga:Zn = 3:1:1)", "defect": "an oxygen vacancy", "method": "Plane-wave PAW DFT in VASP 6.6.1, with the potentials In_d, Ga_d_GW, Zn, O and H, at 450 eV, in a periodic amorphous cell of about 72 metal atoms, made self-consistent at the one k-point (¼, ¼, ¼). Each run begins with a rough one in PBEsol, which in a charged cell gives a BRMIX warning, as it starts from neutral atoms. Every run is a single point at a structure that r²SCAN relaxed in our DFT code, in a cell that a learned potential had quenched. A defect's structure is a minimum from a search about one site. It needn't be the lowest there, nor its charge the stable one. The cell has one defect for about 100 O, and a uniform background cancels any charge. Its O are matched to the perfect film's by the least movement, which also names any vacant site, and a distance from the defect is from the nearest of that site and its H. r²SCAN and LAK are meta-GGAs, and HSE06 is a screened hybrid. A shift is a core electron's binding energy, as XPS sees it, less its element's mean in the perfect cell. An initial-state shift has no hole, and is that of the depth of r²SCAN's 1s level, for the metals too. A shift with the hole comes from the cost in total energy of taking an electron from one atom's O 1s, In 3d, Ga 2p or Zn 2p shell and out of the cell, while the valence electrons relax, without spin, and the atoms and the other core electrons are held. That cost less the 1s level's depth is set against its mean over eight O, or two atoms of that metal, drawn at random from the perfect cell, and the difference is added to the initial-state shift. A defect's cell is aligned with the perfect one on the levels of the half of the atoms that lie furthest from the defect. The atoms described are any hydroxyl's O, the nearest metal to any H on metal and, where electrons are trapped, the nearby metal or pair of metals whose spheres gain most s electrons in r²SCAN. Beside an H, those must also match the metals that hold the electrons in our DFT code. If that leaves no O or no metal, the most changed one is added, which is that within 4 Å whose 1s level the defect moves most, up or down. In, Ga and Zn count as bonded to O within 2.65, 2.35 and 2.5 Å, and to H within 2.45, 2.2 and 2.25, and H to O within 1.3.", "film's_making": "The film is modelled by 8 cubic, periodic and stoichiometric cells of 168 atoms, with no surface and no hydrogen of their own. A learned potential cooled each from a melt, at 10 K/ps from 1,900 to 700 K, at no pressure. r²SCAN relaxed the cells to zero pressure, though a cube keeps a shear stress of about 1 GPa, and aged them: it put a vacancy (neutral, and +2) or a proton at each O, or a hydride beside each metal atom, relaxed, undid that and relaxed again, and kept any form that was over 0.04 eV lower with no O–O or metal–metal bond. A wider search can still find lower ones. A sputtered or ALD film isn't made so, and its structure may differ.", "known_errors": "An initial-state shift can have the wrong sign beside a defect: in our first 450 or so defects, r²SCAN's hole added 0.4 to 1.0 eV at a hydroxyl, and took 0.3 to 1.0 eV from a metal with trapped electrons, 0.2 ± 0.1 from a hydride's metal and 0.1 ± 0.2 from an O beside a vacancy. Beside a charged defect that was alone, with no free carriers, the shifts would be roughly 0.2 eV higher for each positive charge and lower for each negative one, which can be 100% of them, and that isn't added. The few drawn atoms leave the zero of the shifts with a hole unsure by about 0.04 eV, or 8% of a shift of 0.5 eV. In five defects' cells, a cutoff of 600 eV or four k-points moved r²SCAN's shifts by at most 0.01 eV, or 2% of their mean size. Between gases, such shifts were within about 5% of those of PySCF with all electrons, though each metal had only two or three gases. No larger cell was tried, and no second code has repeated a film.", "lab_check": "Against hydroxyls' measured O 1s shifts in eight crystalline hydroxides and oxyhydroxides, r²SCAN's were 14% (0.16 eV) off on average, mostly too small, which passes our bar of 25%. LAK's and HSE06's were 12% off. In amorphous InGaZnO₄, ZnGa₂O₄ and ZnAl₂O₄, seven separations of O 1s from a metal's line, less the same in that metal's own oxide, were 92% (0.23 eV) off in r²SCAN, which misses that bar, though the sources themselves scatter by 0.1 to 0.3 eV. The shifts of metal–metal bonds in GaSe and InSe had the right sign and were 33% too small, but are too few for a test. No shift at a vacancy or a hydride was checked.", "series": "XPS shifts: oxygen vacancies in amorphous In–Ga–Zn oxide (In:Ga:Zn = 3:1:1)", "cell": {"name": "cell 6, site 152", "atoms_with_no_defect": "In42 Ga14 Zn14 O98", "side_Å": 13.04, "film's_density_g/cm³": 6.27}, "charge": "+2", "metals_about_the_vacant_site_in_the_perfect_film": "In3Zn", "atoms_within_4_Å_of_the_defect_or_described_below,_by_their_numbers_in_this_cell,_xyz_in_Å": "the vacant site: 0.00 0.00 0.00; O 150: 0.04 -0.82 2.31; In 25: 1.56 0.54 1.84; O 147: -1.60 -0.05 -1.90; In 34: -1.38 -1.90 1.09; O 128: 2.47 0.93 -0.15; Zn 67: -0.99 2.40 0.56; O 117: 2.03 -1.91 0.12; O 124: 0.74 2.46 1.26; In 30: 2.33 -0.71 -1.63; O 163: -0.90 -2.78 -0.67; O 94: -0.22 2.64 -1.54; O 86: -2.74 1.79 0.49; In 5: -0.32 1.14 -3.15; O 126: -3.20 -0.92 0.90; O 131: 1.04 -1.90 -2.70; In 38: 1.79 2.85 -0.87; In 23: -3.39 0.33 -0.92; O 88: 1.75 0.86 -2.98; In 41: -1.18 -1.80 -2.94; Zn 66: 1.01 -3.51 0.03; Zn 65: -0.64 0.32 3.92", "about_this_form": ["A wider search in r²SCAN has since found a lower form at this site and charge."], "atoms": [{"line": "O 1s of atom 150", "is": "the most changed O within 4 Å", "neighbours_(and_how_many_O_each_metal_has)": "Zn at 2.05 Å (4 O), Zn at 2.08 Å (4 O), In at 2.10 Å (5 O), In at 2.16 Å (4 O)", "from_the_defect_Å": 2.46, "in_the_perfect_film": "Zn at 1.94 Å (4 O), Zn at 1.96 Å (4 O), In at 2.09 Å (6 O), In at 2.29 Å (5 O)", "moved_from_there_Å": 0.28, "initial-state_shift_in_r²SCAN_eV": 0.93, "of_which_the_change_from_the_perfect_film_eV": 0.95, "shift_with_the_hole_eV": {"r²SCAN": 0.77, "LAK": 0.78, "HSE06": 0.8}}, {"line": "In 3d of atom 34", "is": "the most changed metal within 4 Å", "neighbours": "O at 2.02, 2.05, 2.07 and 2.16 Å; nearest metal Zn at 2.84 Å", "from_the_defect_Å": 2.59, "in_the_perfect_film": "O at 2.09, 2.11, 2.12, 2.15 and 2.29 Å; nearest metal Zn at 2.97 Å", "moved_from_there_Å": 0.49, "initial-state_shift_in_r²SCAN_eV": 0.58, "of_which_the_change_from_the_perfect_film_eV": 0.68, "shift_with_the_hole_eV": {"r²SCAN": 0.5, "LAK": 0.5, "HSE06": 0.57}}], "other_atoms_within_4_Å": {"columns": "the atom (and its neighbours), its distance from the defect in Å, its initial-state shift in r²SCAN, and the change in that from the perfect film, in eV", "rows": ["In 25 (5 O, was 6 O) 2.47 0.61 0.44", "O 147 (In3) 2.48 0.18 0.31", "O 128 (In4) 2.64 0.57 0.41", "Zn 67 (4 O) 2.66 0.67 0.68", "O 117 (In2Zn) 2.79 -0.11 0.01", "O 124 (In3Zn) 2.87 0.47 0.51", "In 30 (5 O) 2.93 0.33 0.38", "O 163 (In3Zn, was In3) 3.00 0.27 0.67", "O 94 (In2GaZn) 3.07 0.36 0.03", "O 86 (In2Zn2) 3.31 -0.06 0.23", "In 5 (5 O) 3.37 0.24 0.03", "O 126 (In3Zn) 3.44 0.87 0.48", "O 131 (In3) 3.46 -0.51 0.07", "In 38 (6 O) 3.48 0.12 0.09", "In 23 (5 O) 3.53 0.29 0.35", "O 88 (In2Ga) 3.56 0.19 0.17", "In 41 (6 O) 3.64 0.11 0.32", "Zn 66 (4 O, was 3 O) 3.65 0.39 -0.56", "Zn 65 (4 O) 3.98 0.21 0.35"]}, "initial-state_shifts_in_r²SCAN_of_the_cell's_97_O": {"mean_change_from_the_perfect_film_of_the_11_within_4_Å_eV": 0.35, "greatest_eV": {"here": 0.93, "at_the_same_sites_in_the_perfect_film": 0.77}, "number_over_+0.8_eV": {"here": 2, "at_the_same_sites_in_the_perfect_film": 0}}, "rough_addition_to_the_shifts_beside_the_defect_if_it_were_alone,_with_no_background_or_free_carriers,_as_a_point_charge_in_the_film's_calculated_static_permittivity_eV": 0.37, "mean_seconds_for_one_hole_on_16_vCPUs,_with_the_last_two_starting_from_r²SCAN's_orbitals": {"the start in PBEsol": 324, "r²SCAN": 492, "LAK": 650, "HSE06": 3118}, "run_times": ["r²SCAN ground state, with core levels and field gradients, in VASP, 2 runs (167 to 168 atoms): 636 to 889 s each on 16 vCPUs (AMD EPYC, Intel Xeon).", "single points with a core hole in r²SCAN, then LAK, then HSE06, in VASP, 2 runs (167 atoms): 3,853 to 5,319 s each on 16 vCPUs (AMD EPYC).", "LAK ground state, with core levels and field gradients, in VASP (167 atoms): 737 s on 16 vCPUs (Intel Xeon).", "HSE06 ground state, with core levels and field gradients, in VASP (167 atoms): 2,468 s on 16 vCPUs (Intel Xeon)."]}